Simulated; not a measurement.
{"formula": "FeGaGe", "space_group": "Fddd", "property": "vacancy", "of": {"defect": "Ge vacancy", "charge": 0}, "method": {"name": "r²SCAN supercell, relaxed in a fixed cell", "program": "dft", "known_error": "In 25 pure metals the vacancy's energy was 0.3 eV from the measured one on average and up to 1.1 eV off; no alloy or metallic compound was checked, and of magnetic compounds only two oxides, whose O vacancies were 0.3 and 0.9 eV too high."}, "notes": ["It is in an antiferromagnetic supercell of 48 atoms that repeats every 9.3 Å.", "The remaining notes are on the crystal's structure and ground state.", "r²SCAN puts the magnetic metals Cr, Fe and Co too low in energy beside many of their compounds, so one that has been made can seem unstable, most of all where that element is among its competing phases.", "r²SCAN can give a metal moments that are too large, or that the real one lacks, and can choose the wrong order."], "caution": "Some of these results are doubtful; see the notes after them.", "structure": {"origin_choice": 2, "cell": {"a": 4.835, "b": 8.602, "c": 16.556}, "sites": [["Fe", "16g", 0.125, 0.125, 0.2522], ["Ga", "16f", 0.125, 0.287, 0.125], ["Ge", "16g", 0.125, 0.125, 0.5443]], "relaxed_in": "r²SCAN", "starting_structure": "a calculated one from the Alexandria database"}, "values": {"formation_energy_with_its_atom_put_in_its_element_eV": 0.94, "the_same_with_no_atom_moved_eV": 1.28, "element_as": "Ge (space group Fd-3m)", "change_of_net_moment_muB": 0.7}, "ground_state": {"method": "r²SCAN", "program": "dft", "energy_above_hull_meV_per_atom": 94, "magnetic_order": "antiferromagnetic"}, "notes_on_the_results": {"notes": ["Relaxing moves the nearest atoms: 4 Fe by 0.06 Å outwards; 3 Ge by between 0.20 Å inwards and 0.30 Å outwards.", "A learned potential (PET-OMat) gave DFT its first guess. It also pushed the atoms around this vacancy to look for other minima, and the lowest that it reached in that way led DFT to a higher form. Also relaxed: the same site from a pushed guess, 0.45 eV higher (its largest move is Fe's 2.40 Å and its shortest new contact is Fe–Fe at 2.54 Å). That comparison is only on the relaxation's coarser k-points.", "The crystal lies above a mixture that has elemental Ge, so Ge's chemical potential in it may be above the element's, which would raise the energy by as much."]}, "run_times": {"this_property": ["The learned potential PET-OMat, relaxations of a supercell with a vacancy (47 atoms, 1 defect position): 26 s on 16 vCPUs (AMD EPYC).", "r²SCAN relaxation in a fixed cell, 3 runs (24 k-points, spin-polarised): from 77 s (48 atoms, 4 steps) to 2.0 min (47 atoms, 5 steps) on 16 vCPUs (AMD EPYC), summing to 5.2 min.", "r²SCAN single point, 4 runs (spin-polarised): from 18 s (12 atoms, 96 k-points) to 11 min (47 atoms, 245 k-points) on 16 vCPUs (AMD EPYC), summing to 15 min.", "Together these used 5.6 vCPU-hours.", "Its runs, timed or not, include those on the perfect crystal, but not any shared ones behind its element's energy."]}}